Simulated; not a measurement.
{"formula": "UN", "space_group": "R-3m", "property": "relaxed structure and ground state", "method": {"name": "r²SCAN", "program": "dft", "spin_orbit_shift_from": {"band gap": "r²SCAN+SOC", "formation energy": "r²SCAN+SOC"}, "in_general": "The crystal is relaxed with density functional theory in a plane-wave PAW code, using r²SCAN, a meta-GGA functional, with spin. DFT starts from a learned potential's guess (PET-MAD or PET-OMat) where that lies near the starting structure, and from the starting structure too where the guess goes far. A few collinear magnetic orders are tried wherever a moment survives, and the relaxation keeps the starting symmetry unless such an order lowers it. All this is at 0 K, for perfectly ordered crystals, without zero-point energy, spin–orbit coupling, a Hubbard U or long-range dispersion forces.", "caveats": ["The moments on uranium are the spins alone, without the orbital moment, which opposes the spin and is usually as large or larger. The real moments on uranium, and their order, may be quite different, and in many such metals they vanish.", "DFT can miss strong correlation in the 5f bands of uranium, so the real states at the Fermi level may be quite different.", "In our tests, r²SCAN's volumes for metals with moments on uranium ran from 4% too small to 7% too large."]}, "notes": ["The moments on uranium are the spins alone, without the orbital moment, which opposes the spin and is usually as large or larger. The real moments on uranium, and their order, may be quite different, and in many such metals they vanish.", "Uranium has no stable isotope, so this crystal is radioactive."], "caution": "Some of these results are doubtful; see the notes after them.", "structure": {"cell": {"a": 3.412, "c": 8.805}, "sites": [["U", "3a", 0, 0, 0], ["N", "3b", 0, 0, 0.5]], "relaxed_in": "r²SCAN", "starting_structure": "a measured one from the Crystallography Open Database", "before_relaxation": {"space_group": "Fm-3m", "cell": {"a": 4.89}, "sites": [["U", "4a", 0, 0, 0], ["N", "4b", 0.5, 0.5, 0.5]]}}, "values": {"volume_Å3_per_atom": 14.8, "density_g_per_cm3": 14.14, "formation_energy_eV_per_atom": -1.516, "cohesive_energy_eV_per_atom": 6.64, "band_gap_eV": 0.0, "formation_energy_with_spin_orbit_eV_per_atom": -1.557, "band_gap_with_spin_orbit_eV": 0.0, "magnetic_order": "antiferromagnetic", "net_spin_moment_μB_per_formula_unit": 0.0, "largest_atomic_spin_moment_μB": 1.55}, "measured": ["Measured at an unlisted temperature, in space group Fm-3m: a = 4.890 Å (Monatshefte für Chemie 110, 1109, 1979; COD 1537957). The relaxed volume is 1.2% larger. The relaxed crystal is less symmetric than the measured one: its cell's shape differs by strains of up to 3.5%."], "notes_on_the_results": {"notes": ["Relaxed UN: space group R-3m, 2 atoms in the primitive cell, 14.80 Å³ per atom, 14.14 g/cm³", "The crystal began in space group Fm-3m with 2 atoms in the primitive cell, and lost some of that symmetry.", "Neighbours: U has 6 N at 2.46 Å and 12 U (6 at 3.41 and 6 at 3.53 Å) [UN₆ octahedron]. N has 6 U at 2.46 Å.", "Formation energy: −1.516 eV per atom, from α-U (space group Cmcm) and N₂ molecules.", "Cohesive energy: 6.64 eV per atom, from free atoms. The elements' own are U 5.46, N 4.79. U's measured enthalpy of sublimation is 5.5 eV (the OECD NEA's Chemical Thermodynamics). The method's error in an element's own can carry over to a compound's. The calculated values leave out spin–orbit coupling, which raises the cohesive energy of this crystal by 0.04 eV per atom, to 6.68. That estimate combines the change in its formation energy with those in the elements' own cohesive energies.", "A partly filled 5f shell has several states in r²SCAN, and a calculation can end in one that is up to 0.1 eV per atom above the lowest, with another gap and another ranking of the magnetic orders. In our tests, r²SCAN's volumes for metals with moments on uranium ran from 4% too small to 7% too large. An order of the 5f electrons can distort a crystal far more here than it really does: in our tests in r²SCAN it strained a cubic one by 3.5%, where at most 0.07% has been measured. In our tests against measurement, r²SCAN bound U₂N₃ too strongly, by 0.12 to 0.15 eV per atom, though it had UN right.", "Magnetism: antiferromagnetic, with no net moment. Spins are parallel out to 3.41 Å, and opposed in all of the U–U pairs at 3.53 Å and in all at 4.91 Å. The spins form alternating (001) layers, 2.9 Å apart. In the usual cubic axes of the undistorted crystal, they are (111) layers. The pairs that N bridges at over 140° are U–N–U at 4.91 Å (180°), all opposed. The moments within atomic spheres, whose radii are about 0.4 of each atom's shortest bond and so grow with it, are U ±1.55 μB.", "This is the lowest state found from seven collinear starts. On the structure relaxed from parallel spins, rougher runs with fewer k-points give the states these energies in meV per U, by the share of U–U pairs that are opposed: parallel, 0; this order (half at 3.45 Å and all at 4.88 Å), +14.7; 1/3 at 3.45 Å and 1/3 at 4.88 Å, +35; 1/4 at 3.45 Å and half at 4.88 Å, +47. With each relaxed and with the full k-points, this state lies 16.4 meV per U below parallel spins. The list leaves out further states, from +79 up.", "This order ends lower than in the list, after a relaxation that strains the crystal by up to 4.0%.", "Band gap (r²SCAN): none, so it is a metal. The density of states at the Fermi level, averaged over about 0.1 eV, is 0.60 per eV per atom. DFT can miss strong correlation in the 5f bands of uranium, so the real states at the Fermi level may be quite different.", "In r²SCAN it is a metal with spin–orbit coupling and without it. The coupling raises the density of states at the Fermi level by 0.13 per eV per atom, to 0.73.", "Spin moments in μB with the coupling (and without it, on the same k-mesh), given without their signs, and started from the ground state's own along c: U 1.39 (1.54). Orbital moments aren't counted.", "In r²SCAN the coupling lowers the formation energy by 0.041 eV per atom, to −1.557."], "on_the_method": {"caveats": ["An order of the 5f electrons can distort a crystal far more here than it really does: in our tests in r²SCAN it strained a cubic one by 3.5%, where at most 0.07% has been measured.", "In our tests against measurement, r²SCAN bound U₂N₃ too strongly, by 0.12 to 0.15 eV per atom, though it had UN right."]}}, "run_times": {"this_calculation": ["r²SCAN single point, 9 runs: from 3 s (2 atoms, 7×7×7 k-mesh, spin-polarised) to 41 s (8 atoms, 432 k-points, spin-polarised, light settings) on 4 vCPUs (Intel Xeon), summing to 2.9 min.", "r²SCAN relaxation, 3 runs (2 atoms, spin-polarised): from 31 s (15×15×15 k-mesh, 5 steps) to 77 s (20×20×20 k-mesh, 5 steps) on 4 vCPUs (Intel Xeon), summing to 2.6 min.", "r²SCAN relaxation, 3 runs (spin-polarised): from 32 s (8 atoms, 400 k-points, 6 steps) to 80 s (4 atoms, 4,000 k-points, 4 steps) on 16 vCPUs (Intel Xeon), summing to 2.5 min.", "r²SCAN single point with band energies (4 atoms, 4,000 k-points, bands at 396 k-points, spin-polarised): 26 s on 16 vCPUs (Intel Xeon).", "r²SCAN single point with density of states (4 atoms, 2,916 k-points, spin-polarised): 24 s on 16 vCPUs (Intel Xeon).", "r²SCAN+SOC single point with density of states (4 atoms, 2,916 k-points): 1.9 min on 16 vCPUs (Intel Xeon).", "Together these used 1.8 vCPU-hours."]}}